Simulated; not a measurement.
{"formula": "Sc6Pd2S", "space_group": "P2_1/c", "property": "plasma frequency and Fermi velocity", "method": {"name": "r²SCAN", "program": "The DFT code and BoltzTraP2 26.3.1", "known_error": "In our tests on 28 metals, its plasma frequencies missed the measured ones by 13% in the median and were mostly too high, most of all in the magnets Fe and FeSn, at 1.7 and 2.6 times the measured."}, "notes": ["BoltzTraP2 interpolated the bands from 1133 irreducible k-points. The sums over the Fermi surface are at 300 K, without spin–orbit coupling. The plasma frequency is Drude's, unscreened. All electrons are taken to have one mean free path λ, which isn't calculated. Correlations that make electrons heavier are left out.", "These are the figures of the magnetic order that is given, and can change much with that order."], "caution": "The crystal's structure or ground state is in some doubt; see the notes after the results.", "values": {"plasma_frequency_eV": 1.58, "rms_fermi_velocity_1e5_m_per_s": 1.45, "resistivity_times_mean_free_path_1e-16_ohm_m2": 31.5, "lowest_plasma_frequency_eV": 1.41, "highest_plasma_frequency_eV": 1.71, "resistivity_times_mean_free_path_along_best_axis_1e-16_ohm_m2": 27.5, "resistivity_times_mean_free_path_along_worst_axis_1e-16_ohm_m2": 38.0, "spin_polarisation_of_current_percent": -11}, "structure": {"cell": {"a": 6.065, "b": 6.727, "c": 10.994, "beta": 121.92}, "sites": [["Sc", "4e", 0.1201, 0.0371, 0.2571], ["Sc", "4e", 0.2416, 0.6706, 0.061], ["Sc", "4e", 0.4029, 0.19, 0.0646], ["Pd", "4e", 0.3095, 0.1052, 0.7558], ["S", "2a", 0, 0, 0]], "relaxed_in": "r²SCAN", "starting_structure": "a calculated one from the Alexandria database"}, "ground_state": {"method": "r²SCAN", "program": "dft", "energy_above_hull_meV_per_atom": 77, "magnetic_order": "ferromagnetic", "kind_of_order_is_decided_in_this_method": false}, "notes_on_the_results": {"notes": ["The plasma frequency is 1.71 eV along b, 1.61 at 15° from [10−1] and 1.41 at 21° from [101], with a root mean square of 1.58.", "The resistivity times λ is 27.5 × 10⁻¹⁶ Ω m² along b, 30.8 at 8° from [10−1] and 38.0 at 28° from the normal to the bc plane, with a harmonic mean of 31.5.", "The mean plasma frequency is 1.05 eV for the majority spin and 1.18 eV for the minority spin, which add in squares. In these sums the two spins have 0.53 and 0.43 states per eV and atom, with root-mean-square velocities of 1.30 and 1.63 × 10⁵ m/s. With one relaxation time, the current's spin polarisation is 11%, in favour of the minority spin.", "The remaining notes are on the crystal's structure and ground state.", "The magnetic order is undecided, since the lowest states are too close to rank with confidence. DFT often gives a metal weak moments that the real one lacks, so this one's may not be real."]}, "run_times": {"this_property": ["r²SCAN single point with band energies, 9 runs (18 atoms, 252 k-points, spin-polarised): from 2.6 min (bands at 320 k-points) to 4.6 min (bands at 424 k-points) on 16 vCPUs (Intel Xeon), summing to 33 min.", "BoltzTraP2, band interpolation and Boltzmann transport, 4 runs (18 atoms): from 5 s (22 bands, 164 irreducible k-points) to 10 s (23 bands, 1,133 irreducible k-points) on 4 vCPUs (AMD EPYC), summing to 29 s.", "Together these used 8.9 vCPU-hours."]}}